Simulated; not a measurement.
{"formula": "BaZr4(PO4)6", "space_group": "R-3", "property": "point defect", "of": {"defect": "Tm on Ba's site"}, "method": {"name": "HSE06 supercell at one k-point, with the atoms held where r²SCAN left them after a search in PBEsol, and corrected for its size, with the 4f electrons of Tm held in the core, as many as Tm³⁺ has", "program": "VASP 6.6.1, with our DFT code for the band gap and the permittivities, and pydefect 0.10.1 for the correction", "known_error": "This sort of defect wasn't checked systematically, but donors' levels deeper than 0.1 eV were 0.3 eV from measured ones on average, and anion vacancies' 0.5 eV; any level at which the 4f shell of Tm gains or loses an electron is missing, and so is any charge that needs one."}, "notes": ["Charges from +1 to −1 were calculated, in a supercell of 105 atoms whose images lie 9.5 Å apart. There, at one mean-value k-point, away from Γ, VASP relaxed twelve defect structures with PBEsol, and then, with r²SCAN, the best at each charge that the defect held. A relaxation stops, often at its first step in the second functional, once it is predicted to gain under 4 meV more in the first or 8 meV in the second, and that gain is counted. One that runs out of steps may have up to 50 meV left. The size correction (after Kumagai and Oba) uses a static permittivity of 9.3 to 12.1 by axis.", "The 4f electrons of Tm are held in the core, so any band edge, level or trapping that they would bring is left out.", "Only the nearest neighbours are listed, so longer bonds may be left out.", "The remaining notes are on the crystal's structure and ground state.", "The gap in r²SCAN is typically 20 to 30% too narrow, by our tests."], "caution": "Some of these results are doubtful; see the notes after them.", "structure": {"cell": {"a": 8.673, "c": 24.121}, "sites": [["Ba", "3a", 0, 0, 0], ["Zr", "6c", 0, 0, 0.1509], ["Zr", "6c", 0, 0, 0.3522], ["P", "18f", 0.0049, 0.2885, 0.7483], ["O", "18f", -0.0201, 0.1818, 0.8013], ["O", "18f", -0.0047, 0.8129, 0.9073], ["O", "18f", 0.0733, 0.223, 0.7002], ["O", "18f", 0.0573, 0.2194, 0.3989]], "relaxed_in": "r²SCAN", "starting_structure": "a measured one from the Crystallography Open Database"}, "values": {"host_band_gap_eV": 6.43, "stable_charges": [1, 0, -1], "transition_levels": [{"charges": "+1/0", "above_valence_band_eV": 5.55, "below_conduction_band_eV": 0.88}, {"charges": "0/-1", "above_valence_band_eV": 6.04, "below_conduction_band_eV": 0.38}]}, "ground_state": {"method": "r²SCAN", "program": "our DFT code", "energy_above_hull_meV_per_atom": 0, "magnetic_order": "none"}, "notes_on_the_results": {"notes": ["VASP then ran HSE06 on three of the defect's structures and on the perfect cell, with the atoms held. Those are the states that were stable in r²SCAN or might become so, and the hybrid hasn't tested any other charge. The valence-band top is the perfect cell's highest level, moved by r²SCAN's step from its k-point to the true top, and the gap of 6.4 eV is HSE06's by our DFT code.", "As the Fermi level rises through the gap, the defect's charge goes from +1 to 0, then −1. (+1/0) lies 5.55 eV above the valence-band top and 0.88 eV below the conduction-band bottom. (0/−1) lies 6.04 eV above the valence-band top and 0.38 eV below the conduction-band bottom.", "Counting from the valence-band top, the study from r²SCAN's energies, in the same gap, has (+1/0) at 5.38 eV; (0/−1) at 5.91 eV.", "At a charge of +1, it has 5 O at 2.23 to 2.31 Å, where Ba had 6 O at 2.75 Å (of which 3 O are now 3.17 to 3.32 Å away), and lies 1.1 Å off the site. At a charge of 0, with one unpaired electron and 90% of the atoms' spin on one Tm and two Zr, it has 6 O at 2.39 to 2.53 Å, where Ba had 6 O at 2.75 Å. At a charge of −1, it has 6 O at 2.41 to 2.54 Å, where Ba had 6 O at 2.75 Å.", "In the study in r²SCAN, the last electron at a charge of −1 is bound hardly more deeply, if at all, than one that traps itself in the perfect crystal, which gains 0.93 eV with its self-interaction avoided. So it may belong or pass to the host, and that charge may not be stable. HSE06 often makes so wide a gap too narrow, by a few tenths of an eV or, in the widest, by over 2 eV, so levels may lie further from one edge or both than is given, and one just inside the true gap may be missed."]}, "run_times": {"this_property": ["Our DFT code, r²SCAN single point (35 atoms, 25 k-points): 15 s on 4 vCPUs (AMD EPYC).", "Our DFT code, HSE06 single point with band energies (35 atoms, 16 k-points, bands at 2 k-points): 2.0 min on 16 vCPUs (AMD EPYC).", "Our DFT code, r²SCAN single point with band energies (35 atoms, 50 k-points, bands at 4 k-points): 12 s on 16 vCPUs (AMD EPYC).", "Our DFT code, r²SCAN DFPT Γ-point phonons, permittivity and Born charges with their ground state (35 atoms, 25 k-points, further k-points of its own for the field's response): 83 s on 16 vCPUs (AMD EPYC).", "pydefect, finite-size charge corrections, 12 runs: 3 to 5 s each on 4 vCPUs, summing to 48 s.", "Its runs, timed or not, include those on the perfect crystal, and the semilocal search for the defect's structures."]}}